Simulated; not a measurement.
{"formula": "Cs3Ca2Br3Cl4", "space_group": "Immm", "property": "effective masses", "method": {"name": "r²SCAN+rVV10 without spin–orbit coupling or phonons, as the bare bands' conductivity masses, averaged over each edge's carriers at 300 K", "program": "The DFT code and BoltzTraP2 26.3.1", "known_error": "We have no test on bands as narrow as its holes', whose masses depend strongly on the functional, and whose real carriers often hop as small polarons, while in our tests the electrons' masses of 12 semiconductors were 8% off HSE06's."}, "notes": ["A carrier's mass is the harmonic mean over directions.", "The distance to the next band is the least at one k-point, among the states within 0.1 eV of the edge.", "Values are capped at 50 mₑ. A heavier mass is only rough, and the interpolation's noise can make it far too light.", "Coordinates of k are in the reciprocal axes of the conventional cell.", "The remaining notes are on the crystal's structure and ground state.", "The gap of a halide in r²SCAN+rVV10 is typically 25 to 35% too narrow, by our tests."], "values": {"electron_mass_mₑ": 0.46, "electron_masses_by_direction_mₑ": {"along b": 0.43, "along a": 0.43, "along c": 0.53}, "electron_density_of_states_mass_mₑ": 0.45, "effective_density_of_conduction_states_at_300_K_per_cm3": 7.5e+18, "conduction_bottom_at": "Γ", "distance_to_the_next_conduction_band_eV": 0.18, "hole_mass_mₑ": 5.0, "hole_masses_by_direction_mₑ": {"along b": 1.7, "along a": "over 50", "along c": "over 50"}, "hole_density_of_states_mass_mₑ": 8.7, "effective_density_of_valence_states_at_300_K_per_cm3": 6.5e+20, "valence_top_at": "zone-boundary point k = (0.5, 0.5, 0)", "distance_to_the_next_valence_band_eV": 0.07}, "structure": {"cell": {"a": 5.35, "b": 5.63, "c": 28.39}, "sites": [["Cs", "2a", 0, 0, 0], ["Cs", "4i", 0, 0, 0.1845], ["Ca", "4i", 0, 0, 0.3982], ["Br", "2c", 0.5, 0.5, 0], ["Br", "4j", 0.5, 0, 0.0957], ["Cl", "4i", 0, 0, 0.304], ["Cl", "4j", 0.5, 0, 0.4005]], "relaxed_in": "r²SCAN+rVV10", "starting_structure": "a calculated one from the Alexandria database"}, "ground_state": {"method": "r²SCAN+rVV10", "program": "dft", "energy_above_hull_meV_per_atom": 31, "magnetic_order": "none"}, "notes_on_the_results": {"notes": ["Holes, whose edge lies at the zone-boundary point k = (0.5, 0.5, 0): 1.68 mₑ along b, 350 along a and 2700 along c, with a harmonic mean of 5.02. Their density-of-states mass, with all bands and valleys, is 8.73 mₑ. At the edge's own wavevector, the next band lies 0.15 eV lower. Among the states within 0.1 eV of the edge, that vertical distance falls to about 0.07 eV."]}, "run_times": {"this_property": ["r²SCAN+rVV10 single point with band energies, 5 runs (12 atoms, 25 k-points): from 10 s (bands at 33 k-points) to 26 s (bands at 320 k-points) on 16 vCPUs (Intel Xeon), summing to 92 s.", "r²SCAN+rVV10 single point with band energies (12 atoms, 25 k-points, bands at 21 k-points): 24 s on 4 vCPUs (Intel Xeon).", "BoltzTraP2, band interpolation and Boltzmann transport (12 atoms, 9 bands, 259 irreducible k-points): 10 s on 4 vCPUs (AMD EPYC).", "Together these used 27 vCPU-minutes."]}}